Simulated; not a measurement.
{"property": "capture of carriers at a defect's level", "host": "wurtzite GaN", "formula": "GaN", "space_group": "P6_3mc", "defect": "Fe on a site of Ga next to Sc on a site of Ga", "symbol": "Fe_Ga–Sc_Ga", "level": "(0/-1)", "series": ["Capture at the levels of Fe_Ga–Sc_Ga in wurtzite GaN", "Capture at the (0/-1) level of Fe_Ga in wurtzite GaN, alone and with a neighbouring defect", "Capture at the (0/-1) level of Sc_Ga in wurtzite GaN, alone and with a neighbouring defect"], "method": "Every value is calculated by DFT, and not measured, in our plane-wave PAW DFT code. Each is under its method's name: the screened hybrid HSE06; DD-r²SCAN, which is r²SCAN with a share of 1/ε∞ = 0.184 of unscreened exact exchange; the middle-range hybrid HISS; or plain r²SCAN, whose gap is too narrow. The cell has 156 sites, on r²SCAN's lattice, with one mean-value k-point and smooth cutoffs centred on 480 eV (HSE06 and HISS) and 510 eV (DD-r²SCAN and r²SCAN). Each charge's start came from a search of many sites, shapes and spins in r²SCAN and HSE06, on an earlier build. HSE06 relaxed those starts. To find two states that a downhill path joins, one charge's structure is then given the other charge and relaxed. Each method relaxed both states at those spins, and followed each along the line through the minima, with closed shells kept unpolarised. Lower electronic states were searched for at both minima's structures, and not at the other points. The points take a looser SCF tolerance than the default, which moved a test's energy by under 0.2 meV. Where the carrier leaves its orbital on the defect, the difference of the two curves is extended as a straight line. Levels have Kumagai and Oba's correction (Phys. Rev. B 89, 195205), and count from that method's own band edges. The ions beyond the cell are added, as a second vibration that a point charge displaces, to the relaxation energies, Huang–Rhys factors, light, barriers and cross-sections. Cross-sections follow Alkauskas, Yan and Van de Walle (Phys. Rev. B 90, 075202), on each method's anharmonic curves. All take HSE06's electron–phonon coupling with the bands within 26 meV of the edge, uncorrected for the cell's charge, and a point charge's Sommerfeld factor at HSE06's harmonic mean mass. That analysis is by our own code. There is no spin–orbit coupling, dispersion term, vibrational entropy or narrowing of the gap by vibrations.", "lab_check": {"result": "This kind missed most of the marks that were set before it was compared with measurements. Only its levels passed. The figures are HSE06's, mostly for Si, Ge and GaN, and no gate oxide or silicon nitride was checked.", "levels": "Passed in HSE06 and DD-r²SCAN, and missed in the other two. 55 of 57 were found, and missed by 0.13 eV on average (10% of the gap), and by up to 0.67. DD-r²SCAN's missed by 0.13, HISS's by 0.18 and r²SCAN's by 0.28. Differences within a host missed by 0.14 eV, which is 90% of their mean size, though those over 0.2 eV had the right sign in 93% of pairs. The only three in oxides (Ga₂O₃ and ZnO) were all about 0.4 eV too shallow (34 to 71% of their depth). HSE06's gaps of GaN and AlN are 8% too narrow, and the other hybrids' 5 to 16% too wide. Oxides' gaps may be further off.", "relaxation_energies": "Missed. 20 were too large by 0.17 eV on average (53% of the measured mean), as an offset and not a factor, and the other hybrids' were larger still. In GaN about 0.07 eV of that comes from how the measured ones are defined. Changes within a host were good to 28%, and those over 0.1 eV had the right sign in 96% of pairs. Ten phonon energies were 37% too low, largely as they leave out the ions beyond the cell.", "light": "Missed. All 16 energies were too low, by 0.45 eV on average (17%; DD-r²SCAN's missed by 12% and HISS's by 11%) and by up to 1.3 in ZnO, though changes over 0.2 eV within a host all had the right sign. Ten widths in GaN were within 11% on average, but their order was unreliable.", "cross_sections": "Missed badly. 30 of 44 got a value. The 16 that release under three times their relaxation energy were off by a median factor of 10, and by up to 10⁵. The other 14 were off by a median factor of about 6,000, and by up to 10¹⁰ or more, nearly all too low, as were all 7 at attractive centres.", "barriers": "Missed. The cross-sections' own had a value for only 11, which missed by 0.02 eV on average, or as much as their size. Of the 16 classical barriers on the curves, 8 were under 0.1 eV, and the rest were 0.12 to 2.3 eV. So a high barrier or a small cross-section here doesn't show that the real capture is slow."}, "known_error": "A random sample, of 69 levels of 25 defects, was repeated in HSE06 in a cell about twice as large, at one k-point. In gaps over 2 eV the levels moved by 0.3% of the gap on average, the relaxation energies by 1.5% of their mean and the barriers by 5% of theirs. In narrower gaps those were 1.3%, 7% and 27%, the last mostly in a few cases. Cross-sections typically moved under twofold, but at worst by over 10⁵ (in Ge). By the later, fuller set of those repeats, about one in nine distances between the minima, and one in seven Huang–Rhys factors, moved by 10% or more. Searching 26 crossings in all coordinates changed their barriers by about 20% of their mean, and lowered 5 by over 0.1 eV. In a small cell, VASP's HSE06 repeated 172 sums of the two relaxation energies to 0.3% of their mean in the wider gaps, and to 0.5% in the narrower. In one more it ended in another electronic state, and was 55% higher. A barrier that rests on an extended curve is rough. Searching 61 defects again, with three times the random moves, found a lower state at 7 of their 183 stable charges (4%).", "definitions": "Q is the mass-weighted distance along the straight line from the higher charge's minimum (x = 0) to the lower's (x = 1). A charge's relaxation energy is its energy at the other's structure above its own minimum. Its phonon energy is from the cell's curvature along Q about that minimum, and its Huang–Rhys factor counts the phonons in its relaxation. A barrier on the curves is the least classical energy at which the two states meet, with the carrier at its band's edge. Tunnelling or a crossing off the line can make a real activation energy far lower, and a repulsive centre's field adds to it. Marcus's is (released − λ)²/4λ, for the mean relaxation energy λ, where the two are within twofold. A capture is inverted if it releases more than the final charge's relaxation energy. Light's energies are vertical ones, between the level and that band's edge. They're given where they lie in the gap and both charges keep the carrier on the defect, and don't show that it glows. A width is at half height, for a Gaussian. It takes one vibration along the line for all those in the cell, and so is narrower than they would give wherever soft and stiff ones both take part. A cross-section is for direct capture by many phonons alone, into one final structure, and is the coefficient over √(3kT/m), with the density-of-states mass. It leaves out capture through excited or hydrogen-like states, other vibrations, Auger capture and light, so a real one can be far larger. The carrier is taken to be in its band, though many oxides trap holes by themselves. A host's atom between the sites, with an empty site beside it, has sometimes just swung aside by about 1 Å, with its bonds whole. A small v is a vacancy.", "notes_with_values_in_HSE06_unless_they_name_another_method": ["Some of these results are doubtful; see the notes after them."], "band_gap_eV": {"HSE06": 3.21, "DD-r²SCAN": 3.69, "HISS": 4.06, "r²SCAN": 2.36}, "level_above_valence_band_eV": {"HSE06": 2.7, "DD-r²SCAN": 3.05, "HISS": 2.75, "r²SCAN": 2.45}, "distance_between_the_minima_u½Å": {"HSE06": 0.91, "DD-r²SCAN": 0.92, "HISS": 0.94, "r²SCAN": 0.89}, "longest_move_of_an_atom_Å": {"HSE06": 0.09, "DD-r²SCAN": 0.09, "HISS": 0.1, "r²SCAN": 0.08}, "part_of_each_relaxation_energy_from_ions_beyond_the_cell_eV": 0.14, "states": [{"charge": 0, "net_spin_μB": 5, "structure_in_HSE06": "One Fe lies on a 4-fold site of Ga, with 4 N at 1.94 to 1.97 Å. One Sc lies on a 4-fold site of Ga, with 4 N at 2.05 to 2.07 Å. Those two atoms are 3.21 Å apart.", "relaxation_energy_eV": {"HSE06": 0.55, "DD-r²SCAN": 0.57, "HISS": 0.63, "r²SCAN": 0.46}, "phonon_energy_meV": {"HSE06": 66, "DD-r²SCAN": 66, "HISS": 70, "r²SCAN": 59}, "Huang_Rhys_factor": {"HSE06": 7.8, "DD-r²SCAN": 8.0, "HISS": 8.6, "r²SCAN": 7.0}}, {"charge": -1, "net_spin_μB": 4, "structure_in_HSE06": "One Fe lies on a 4-fold site of Ga, with 4 N at 2.02 to 2.06 Å. One Sc lies on a 4-fold site of Ga, with 4 N at 2.01 to 2.08 Å. Those two atoms are 3.18 Å apart.", "relaxation_energy_eV": {"HSE06": 0.53, "DD-r²SCAN": 0.54, "HISS": 0.61, "r²SCAN": 0.43}, "phonon_energy_meV": {"HSE06": 61, "DD-r²SCAN": 62, "HISS": 65, "r²SCAN": 56}, "Huang_Rhys_factor": {"HSE06": 7.8, "DD-r²SCAN": 8.1, "HISS": 8.7, "r²SCAN": 6.8}}], "electron_capture": {"reaction": "Fe_Ga–Sc_Ga(0) + e⁻ → Fe_Ga–Sc_Ga(-1)", "centre": "neutral", "energy_released_eV": {"HSE06": 0.51, "DD-r²SCAN": 0.64, "HISS": 1.31, "r²SCAN": -0.08}, "barrier_on_the_curves_eV": {"HSE06": 0.0, "DD-r²SCAN": 0.0}, "Marcus's_barrier_eV": {"HSE06": 0.0, "DD-r²SCAN": 0.0, "HISS": 0.19, "r²SCAN": 0.16}, "emitted_light_eV": {"DD-r²SCAN": 0.1, "HISS": 0.7}, "its_width_at_0_K_eV": {"HISS": 0.49}, "absorbed_light_that_frees_the_carrier_eV": {"HSE06": 1.06, "DD-r²SCAN": 1.21, "HISS": 1.94, "r²SCAN": 0.38}, "doubts_on_the_cross_section": "The coupling along the line is very weak, as it is where symmetry forbids it, so other vibrations, or a band just past the edge, may carry the capture.", "direct_multiphonon_cross_section_at_300_K_cm²": {"HSE06": 3e-18, "DD-r²SCAN": 3.1e-18, "HISS": 9.6e-20, "r²SCAN": 3.8e-21}, "its_range_among_the_hybrids_in_decades": 1.5, "in_HSE06": {"coupling_eV_per_u½Å": 0.0017, "coupling_taken_at": "Fe_Ga–Sc_Ga(-1)", "Sommerfeld_factor_at_300_K": 1.0, "coefficient_at_300_K_cm³_per_s": 7.9e-11, "cross_section_cm²": {"150 K": 4.5e-18, "450 K": 2.3e-18}, "its_activation_energy_near_300_K_eV": -0.02}}, "hole_capture": {"reaction": "Fe_Ga–Sc_Ga(-1) + h⁺ → Fe_Ga–Sc_Ga(0)", "centre": "attractive", "energy_released_eV": {"HSE06": 2.7, "DD-r²SCAN": 3.05, "HISS": 2.75, "r²SCAN": 2.45}, "barrier_on_the_curves_eV": {"DD-r²SCAN": "over 2.5"}, "Marcus's_barrier_eV": {"HSE06": 2.16, "DD-r²SCAN": "over 2.5", "HISS": 1.83, "r²SCAN": 2.24}, "emitted_light_eV": {"HSE06": 2.15, "DD-r²SCAN": 2.48, "HISS": 2.12, "r²SCAN": 1.99}, "its_width_at_0_K_eV": {"HSE06": 0.47, "DD-r²SCAN": 0.47, "HISS": 0.5, "r²SCAN": 0.42}, "absorbed_light_that_frees_the_carrier_eV": {"DD-r²SCAN": 3.59, "HISS": 3.36}, "doubts_on_the_cross_section": "In HSE06 the capture releases over three times its relaxation energy, where one vibration gives far too little, and other routes usually take over. The coupling is that of one of several orbitals of nearly the same energy, so the carrier's own may differ. An attractive centre often captures much faster through its hydrogen-like states.", "direct_multiphonon_cross_section_at_300_K_cm²": {"HSE06": "under 1e-24", "DD-r²SCAN": "under 1e-24", "HISS": "under 1e-24", "r²SCAN": "under 1e-24"}, "in_HSE06": {"coupling_eV_per_u½Å": 0.0064, "coupling_taken_at": "Fe_Ga–Sc_Ga(0)", "Sommerfeld_factor_at_300_K": 12.0}}, "agreement_between_methods": {"the_level_lies": {"in the gap's upper half": "HSE06, DD-r²SCAN and HISS", "outside the gap": "r²SCAN"}, "the_lower_barrier_on_the_curves_is": {"the electron's": "HSE06, DD-r²SCAN, HISS and r²SCAN"}, "the_electron's_capture_is": {"not inverted": "HSE06 and r²SCAN", "inverted": "DD-r²SCAN and HISS"}, "the_hole's_capture_is": {"inverted": "HSE06, DD-r²SCAN, HISS and r²SCAN"}, "range_of_λ_among_the_hybrids_as_percent_of_its_mean": 14}, "atoms_in_HSE06": {"orbital_that_takes_the_carrier": "By Löwdin's projections at x = 0.5 and one k-point, which can make like atoms differ, it has 89% on Fe1 (mostly d), and 0% on the half of the atoms that is furthest from the defect.", "bonds_and_near_distances_that_change_most_Å_from_0_to_-1": ["N4–Fe1 1.973 → 2.060", "N1–Fe1 1.938 → 2.024", "N2–Fe1 1.958 → 2.033", "N3–Fe1 1.972 → 2.040", "Ga1–N1 1.941 → 1.899", "N1–Sc1 2.052 → 2.011"], "columns": "atom | place at x = 0, in Å from the defect's middle | move to x = 1, in Å | moments at x = 0 and 1, in μB | Bader charges likewise", "nearest_atoms": ["Fe1 | -0.81 -1.39 0.02 | 0.01 0.00 -0.01 | 4.03 3.52 | 1.60 1.23", "Sc1 | 0.81 1.39 -0.02 | -0.01 -0.02 0.00 | 0.03 0.03 | 1.95 1.94", "N1 | -0.89 0.43 -0.66 | -0.01 0.08 -0.03 | 0.16 0.06 | -1.72 -1.74", "N2 | -2.41 -2.31 -0.62 | -0.06 -0.01 -0.03 | 0.16 0.06 | -1.67 -1.70", "N3 | 0.83 -2.29 -0.62 | 0.07 -0.04 -0.01 | 0.15 0.06 | -1.68 -1.70", "N4 | -0.79 -1.36 1.99 | 0.01 0.00 0.08 | 0.15 0.06 | -1.68 -1.70", "N5 | 2.50 0.42 -0.65 | 0.01 -0.01 0.00 | 0.00 0.00 | -1.74 -1.75", "N6 | 0.81 3.34 -0.65 | 0.00 -0.01 0.00 | 0.00 0.00 | -1.74 -1.74", "N7 | 0.81 1.39 2.05 | 0.00 0.00 0.01 | 0.00 0.00 | -1.74 -1.74", "Ga1 | -0.81 0.46 -2.60 | 0.00 0.01 0.01 | 0.02 0.01 | 1.68 1.68"]}, "curves_in_HSE06": {"columns": "x | Q in u½Å | the cell's energy in eV above its own minimum, of Fe_Ga–Sc_Ga(0) | of Fe_Ga–Sc_Ga(-1). Brackets mark a point that the curve leaves out, as one charge's electrons are changing their state there or before it, and a dash one that wasn't obtained.", "points": ["-1.74 | -1.58 | 1.411 | 3.010", "-1.16 | -1.05 | 0.611 | 1.851", "-0.58 | -0.52 | 0.147 | 0.973", "0.00 | 0.00 | 0.000 | 0.385", "0.25 | 0.23 | 0.026 | 0.215", "0.50 | 0.45 | 0.104 | 0.095", "0.75 | 0.68 | 0.232 | 0.023", "1.00 | 0.91 | 0.407 | 0.000", "1.61 | 1.46 | 1.022 | 0.136", "2.29 | 2.08 | 1.991 | 0.591", "3.00 | 2.72 | 3.294 | 1.389", "3.76 | 3.42 | 4.981 | 2.586"]}, "repeats": {"HSE06_in_72_sites_at_one_k_point": {"level_above_valence_band_eV": 2.69, "distance_u½Å": 0.84, "relaxation_energies_eV": [0.54, 0.52], "barriers_eV": {"electron": 0.0, "hole": 2.12}, "sum_of_that_cell's_own_two_relaxation_energies_at_those_structures_eV": {"HSE06 in our DFT code": 0.698, "HSE06 in VASP 6.6.1, at 600 eV": 0.691}}}, "host_crystal": {"primitive_cell_Å": ["3.1839 0.0000 0.0000", "-1.5920 2.7574 0.0000", "0.0000 0.0000 5.1846"], "supercell_matrix": [[3, -1, 1], [-2, -3, 2], [1, -2, -2]], "nearest_image_Å": 12.6, "means_over_directions_in_r²SCAN": {"optical_permittivity": 5.43, "static_permittivity": 9.95, "mean_longitudinal_optical_phonon_meV": 91}, "masses_of_one_band_and_valley_in_HSE06": {"electron": {"density_of_states": 0.2, "harmonic_mean": 0.2}, "hole": {"density_of_states": 1.4, "harmonic_mean": 0.51}}}, "notes_on_the_results": {"notes_with_values_in_HSE06_unless_they_name_another_method": ["This Fe_Ga–Sc_Ga(-1) lies 0.02 eV above the lowest that was found at that charge. The level between the two charges' lowest states is at 2.68 eV from the valence band's edge.", "In r²SCAN the level lies outside the gap, so one of the two charges would give up its carrier to a band."]}, "run_times": ["HSE06 relaxation and search for lower electronic states in our DFT code, 3 runs (156 atoms): 26 to 56 s each on one H100.", "HSE06 in our DFT code: both charges' relaxations, the points of both curves, and the searches for lower electronic states, 2 runs (72 to 156 atoms): 117 to 281 s each on one H100.", "HSE06 relaxation of the perfect supercell, and band edges in the primitive cell, in our DFT code (156 atoms): 19 s on one H200.", "HSE06 electron–phonon couplings with the band edges in our DFT code (156 atoms): 183 s on one H100.", "DD-r²SCAN in our DFT code: both charges' relaxations, the points of both curves, and the searches for lower electronic states (156 atoms): 308 s on one H100.", "DD-r²SCAN relaxation of the perfect supercell, and band edges in the primitive cell, in our DFT code (156 atoms): 17 s on one H200.", "HISS in our DFT code: both charges' relaxations, the points of both curves, and the searches for lower electronic states (156 atoms): 339 s on one H100.", "HISS relaxation of the perfect supercell, and band edges in the primitive cell, in our DFT code (156 atoms): 28 s on one H200.", "r²SCAN in our DFT code: both charges' relaxations, the points of both curves, and the searches for lower electronic states (156 atoms): 2,074 s on 32 vCPUs (AMD EPYC 9755).", "r²SCAN relaxation of the perfect supercell, and band edges in the primitive cell, in our DFT code (156 atoms): 12 s on one H200.", "HSE06 relaxation of the perfect supercell, and band edges in the primitive cell, in our DFT code (72 atoms): 15 s on one H100."]}